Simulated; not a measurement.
{"formula": "Li3CaReN3", "space_group": "R-3", "property": "relaxed structure and formation energy", "method": {"name": "r²SCAN", "program": "dft", "known_error": "On compounds other than oxides and halides in our tests, it missed measured formation enthalpies by 0.06 eV per atom and volumes by 1.6% on average. Its competing phases and elements may have used any of our builds. Put on one zero, their energies agreed within 0.13 meV per atom in nine of ten, but about one magnetic run in fifty ended in another state."}, "notes": ["A learned potential took the relaxation's first steps, and DFT finished it. No distortion of lower symmetry was looked for, except any that an order of spins or orbitals brings, so the crystal may be unstable against one.", "The values with spin–orbit coupling rest on a further run, with no atom moved. All the others leave it out.", "The hull is built from a list of measured and predicted phases of these elements, in the same method. Most of those were relaxed by a learned potential and then loosely by DFT, which in a few left the potential's cell as it was.", "In our tests the cohesive energies of 22 transition metals missed by 0.4 eV per atom on average, and a compound carries its elements' errors in proportion.", "The formation energy is relative to bcc Li, fcc Ca, hcp Re and N₂ molecules.", "Our list of phases has no other structure of this formula, so none was compared.", "The gap in r²SCAN is typically 20 to 30% too narrow, by our tests."], "structure": {"cell": {"a": 5.79, "c": 19.13}, "sites": [["Li", "18f", 0.025, 0.3961, 0.3692], ["Ca", "6c", 0, 0, 0.1611], ["Re", "6c", 0, 0, 0.4395], ["N", "18f", 0.005, 0.3132, 0.5904]], "relaxed_in": "r²SCAN", "before_relaxation": {"source": "a calculated one from the Open Quantum Materials Database", "space_group": "R-3", "cell": {"a": 5.808, "c": 19.027}, "sites": [["Li", "18f", 0.0233, 0.3931, 0.3687], ["Ca", "6c", 0, 0, 0.1625], ["Re", "6c", 0, 0, 0.4394], ["N", "18f", 0.0048, 0.3161, 0.59]]}}, "values": {"formation_energy_eV_per_atom": -0.803, "energy_above_hull_meV_per_atom": 0, "cohesive_energy_eV_per_atom": 4.39, "band_gap_eV": 1.29, "gap_is_direct": false, "least_direct_gap_eV": 1.4, "density_g_per_cm3": 5.19, "volume_Å3_per_atom": 11.57, "magnetic_order": "none", "formation_energy_with_spin_orbit_eV_per_atom": -0.794, "band_gap_with_spin_orbit_eV": 1.26, "least_direct_gap_with_spin_orbit_eV": 1.34, "dimensions_of_bonding": 3, "is_polar": false, "nearest_neighbours_Å": {"Re–N": 1.89, "Li–N": 1.94, "Ca–N": 2.56}, "neighbours": {"Li": "4 N at 1.94 to 2.25 Å [LiN₄ tetrahedron, uneven bonds, angles 91 to 119°]", "Ca": "6 N (3 at 2.56 and 3 at 2.73 Å) [CaN₆ octahedron, angles 80 to 101°]", "Re": "3 N at 1.89 Å and 1 Re at 2.31 Å [ReN₃, with angles of 111°]", "N": "1 Re at 1.89 Å, 4 Li at 1.94 to 2.25 Å and 2 Ca at 2.56 and 2.73 Å"}, "shortest_distances_of_other_pairs_Å": {"Li–Li": 2.36, "Li–Re": 2.6, "Li–Ca": 3.07, "Ca–Ca": 3.35, "Ca–Re": 3.5}, "lowest_mixture_of_other_formulas": [{"formula": "Li5ReN4", "space_group": "Pmmn", "share_of_atoms": 0.75, "formation_energy_eV_per_atom": -0.795, "structure_is_from": "the Materials Project"}, {"formula": "Ca2N", "space_group": "R-3m", "share_of_atoms": 0.15, "formation_energy_eV_per_atom": -0.897, "structure_is_from": "the Materials Project"}, {"formula": "Ca3ReN3", "space_group": "Cmcm", "share_of_atoms": 0.058, "formation_energy_eV_per_atom": -0.997, "structure_is_by_analogy": true}, {"formula": "Re", "share_of_atoms": 0.042}], "energy_above_that_mixture_meV_per_atom": -14}, "notes_on_the_results": {"notes": ["Through its 4 N, Li shares edges with 3 Li, 2 Ca and 1 Re, and corners with 6 Li (Li–N–Li 92 to 124°), 4 Ca and 2 Re. Through its 6 N, Ca shares edges with 6 Li and 3 Ca, and corners with 12 Li and 6 Re. Through its 3 N, Re shares edges with 3 Li, and corners with 6 Li and 6 Ca.", "No moments survive from a start with parallel spins.", "The band gap is indirect, from the zone-boundary point k = (0, 0.5, 1) to a point near k = (0.36, 0.27, 0.34). The least direct gap lies at a point near k = (0.36, 0.31, 0.27). Here k is in the reciprocal axes of the conventional cell."]}, "run_times": {"relaxation_and_ground_state": ["The learned potential PET-MAD, first guess at the structure, which DFT may not use (16 atoms): 15 s on 4 vCPUs (AMD EPYC).", "r²SCAN single point, 3 runs (16 atoms): from 6 s (36 k-points) to 20 s (245 k-points) on 4 vCPUs (Intel Xeon), summing to 46 s.", "r²SCAN relaxation (16 atoms, 4×4×4 k-mesh, 7 steps): 12 s on 16 vCPUs (Intel Xeon).", "r²SCAN single point with band energies (16 atoms, 4×4×4 k-mesh, bands at 70 k-points): 11 s on 16 vCPUs (Intel Xeon).", "r²SCAN single point with band energies, 2 runs (16 atoms, 4×4×4 k-mesh): 12 s (bands at 15 k-points) and 18 s (bands at 23 k-points) on 4 vCPUs (Intel Xeon).", "r²SCAN+SOC single point with band energies (16 atoms, 36 k-points, bands at 12 k-points): 10 s on 16 vCPUs (Intel Xeon).", "Together these used 15 vCPU-minutes."]}}